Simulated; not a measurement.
{"formula": "C10H20N2O6", "space_group": "P2_1/c", "property": "relaxed structure and formation energy", "method": {"name": "r²SCAN+rVV10", "program": "dft", "known_error": "On molecular and organic crystals with hydrogen in our tests, none with a Hubbard U, it put 14 formation energies 0.1 eV per atom below their measured enthalpies, and made volumes 5% too small, on average. Its competing phases and elements may have used any of our builds. Put on one zero, their energies agreed within 0.13 meV per atom in nine of ten, but about one magnetic run in fifty ended in another state."}, "notes": ["The hull is built from a list of measured and predicted phases of these elements, in the same method. Most of those were relaxed by a learned potential and then loosely by DFT, which in a few left the potential's cell as it was.", "The formation energy leaves out zero-point energy, which matters with so much hydrogen, and in our tests those of compounds rich in N–H bonds lay 0.06 to 0.19 eV per atom below their measured enthalpies.", "The cohesive energy is relative to free atoms, and not to free molecules.", "An organic compound can lie far above the hull and still keep, since its bonds change only over high barriers.", "The groups are judged by their atoms' distances, and leave out bonds to metals.", "A label such as C1 counts that element's sites, in the structure's order.", "The formation energy is relative to graphite, H₂ molecules, O₂ molecules and N₂ molecules.", "Our list of phases has no other structure of this formula, so none was compared.", "In a crystal of molecules, the gap in r²SCAN+rVV10 was typically 35 to 45% narrower than by G₀W₀ in our tests."], "structure": {"cell": {"a": 9.621, "b": 6.396, "c": 10.632, "beta": 101.9}, "sites": [["C", "4e", 0.0497, 0.0826, 0.4777], ["C", "4e", 0.1869, 0.6218, 0.3988], ["C", "4e", 0.2899, 0.7162, 0.8683], ["C", "4e", 0.339, 0.1477, 0.8344], ["C", "4e", 0.4362, 0.5251, 0.3075], ["H", "4e", 0.0783, 0.6803, 0.3768], ["H", "4e", 0.1232, 0.1835, 0.8404], ["H", "4e", 0.1541, 0.0299, 0.7218], ["H", "4e", 0.2143, 0.5729, 0.4994], ["H", "4e", 0.2542, 0.6645, 0.768], ["H", "4e", 0.2939, 0.5815, 0.9317], ["H", "4e", 0.3366, 0.2251, 0.266], ["H", "4e", 0.3721, 0.2054, 0.9326], ["H", "4e", 0.4073, 0.5702, 0.2054], ["H", "4e", 0.454, 0.5293, 0.6716], ["O", "4e", 0.0123, 0.1434, 0.3626], ["O", "4e", 0.1573, 0.1414, 0.5565], ["O", "4e", 0.4305, 0.7025, 0.387], ["N", "4e", 0.1927, 0.0654, 0.8183]], "relaxed_in": "r²SCAN+rVV10", "before_relaxation": {"source": "a measured one from the Crystallography Open Database", "space_group": "P2_1/c", "cell": {"a": 9.687, "b": 6.546, "c": 10.821, "beta": 102.7}, "sites": [["C", "4e", 0.0481, 0.081, 0.4784], ["C", "4e", 0.1861, 0.6087, 0.4003], ["C", "4e", 0.2861, 0.7314, 0.8705], ["C", "4e", 0.3352, 0.1508, 0.8322], ["C", "4e", 0.4294, 0.5195, 0.3057], ["H", "4e", 0.0889, 0.6648, 0.3849], ["H", "4e", 0.133, 0.1737, 0.8405], ["H", "4e", 0.1529, 0.0379, 0.7355], ["H", "4e", 0.2148, 0.569, 0.4906], ["H", "4e", 0.2524, 0.6842, 0.7821], ["H", "4e", 0.2869, 0.6124, 0.9272], ["H", "4e", 0.3359, 0.2355, 0.272], ["H", "4e", 0.3707, 0.2034, 0.9192], ["H", "4e", 0.398, 0.5631, 0.2164], ["H", "4e", 0.4723, 0.5314, 0.682], ["O", "4e", 0.0121, 0.1356, 0.3639], ["O", "4e", 0.1524, 0.1451, 0.5567], ["O", "4e", 0.4266, 0.6901, 0.3863], ["N", "4e", 0.1891, 0.0726, 0.8187]]}}, "values": {"formation_energy_eV_per_atom": -0.436, "energy_above_hull_meV_per_atom": 166, "cohesive_energy_eV_per_atom": 4.4, "band_gap_eV": 4.05, "gap_is_direct": true, "least_direct_gap_eV": 4.05, "density_g_per_cm3": 1.37, "volume_Å3_per_atom": 8.42, "magnetic_order": "none", "covalent_groups_of_non_metals_per_formula_unit": {"C2O4": 1, "C4H10NO": 2}, "dimensions_of_bonding": 0, "is_polar": false, "nearest_neighbours_Å": {"H–N": 1.04, "C–H": 1.09, "C–O": 1.25}, "neighbours": {"C1": "2 O at 1.25 and 1.26 Å (126° apart) and 1 C at 1.56 Å", "C2 and C4": "2 H at 1.09 Å (110° apart), 1 N at 1.48 Å and 1 C at 1.51 Å (N–C–C 109°)", "C3 and C5": "2 H at 1.09 to 1.10 Å (109° apart), 1 O at 1.42 Å and 1 C at 1.51 Å (O–C–C 111 to 112°)", "H1, H4, H5, H6, H7, H8, H9 and H10": "1 C at 1.09 to 1.10 Å", "H2": "1 N at 1.07 Å, facing 1 O at 1.59 Å (N–H···O 176°)", "H3": "1 N at 1.04 Å, facing 1 O at 1.90 Å (N–H···O 139°)", "O1 and O2": "1 C at 1.25 to 1.26 Å", "O3": "2 C at 1.42 Å (111° apart)", "N": "2 H at 1.04 and 1.07 Å (105° apart) and 2 C at 1.48 Å (C–N–C 112°)"}, "lowest_mixture_of_other_formulas": [{"formula": "NH3·H2O", "space_group": "Pbca", "share_of_atoms": 0.368, "formation_energy_eV_per_atom": -0.675}, {"formula": "H2O", "space_group": "R-3", "share_of_atoms": 0.316, "formation_energy_eV_per_atom": -1.067, "structure_is_from": "the Materials Project"}, {"formula": "C", "share_of_atoms": 0.25}, {"formula": "CH4", "space_group": "I-43m", "share_of_atoms": 0.066, "formation_energy_eV_per_atom": -0.258, "structure_is_from": "the Materials Project"}], "energy_above_that_mixture_meV_per_atom": 166}, "measured": ["Measured at 120 K: a = 9.687 Å, b = 6.546 Å, c = 10.821 Å and β = 102.70° (Crystal Structure Report Archive 440, 2008; COD 1520281). The relaxed volume is 4.4% smaller. In the measured cell, the relaxed fractional coordinates put every atom but H within 0.11 Å of its measured place, and every H within 0.22 Å. A measured place of H is often rough, above all where it was found with X-rays, which hardly see H and put it too near the atom that it is bonded to."], "notes_on_the_results": {"notes": ["DFT reaches this structure both by itself and after a learned potential has taken the relaxation's first steps. No distortion of lower symmetry was looked for, except any that an order of spins or orbitals brings, so the crystal may be unstable against one.", "The strongest bonds, judged by their lengths, form separate C₄H₁₀ON and C₂O₄ groups, and the shortest contact between those is H–O at 1.59 Å. Between atoms other than H it is O–N at 2.65 Å.", "No moments survive from a start with parallel spins.", "The band gap is direct, at a point near k = (0.47, 0.37, 0.05). The conduction bands are as low at the zone-boundary point k = (0.5, 0.5, −0.5), to within 0.01 eV. Here k is in the reciprocal axes of the conventional cell."]}, "run_times": {"relaxation_and_ground_state": ["The learned potential PET-MAD, first guess at the structure, which DFT may not use (76 atoms): 42 s on 4 vCPUs (AMD EPYC).", "r²SCAN+rVV10 single point, 2 runs (76 atoms, 18 k-points, spin-polarised): 9 to 11 s each on 16 vCPUs (AMD EPYC).", "r²SCAN+rVV10 relaxation, 4 runs (76 atoms): from 11 s (60 k-points, 2 steps) to 24 s (18 k-points, 14 steps) on 16 vCPUs, summing to 64 s.", "r²SCAN+rVV10 single point with band energies, 2 runs (76 atoms, 18 k-points): 12 s (bands at 41 k-points) and 14 s (bands at 46 k-points) on 16 vCPUs (AMD EPYC).", "Together these used 32 vCPU-minutes."]}}